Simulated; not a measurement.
{"formula": "Zr2MoAg", "space_group": "P4/mmm", "property": "relaxed structure and formation energy", "method": {"name": "r²SCAN", "program": "dft", "known_error": "On alloys and other crystals with few anions or none in our tests, it missed measured formation enthalpies by 0.05 eV per atom and volumes by 1.5% on average. Its competing phases and elements may have used any of our builds. Put on one zero, their energies agreed within 0.13 meV per atom in nine of ten, but about one magnetic run in fifty ended in another state."}, "notes": ["A learned potential took the relaxation's first steps, and DFT finished it. No distortion of lower symmetry was looked for, except any that an order of spins or orbitals brings, so the crystal may be unstable against one.", "The hull is built from a list of measured and predicted phases of these elements, in the same method. Most of those were relaxed by a learned potential and then loosely by DFT, which in a few left the potential's cell as it was.", "In our tests the cohesive energies of 22 transition metals missed by 0.4 eV per atom on average, and a compound carries its elements' errors in proportion.", "The states at the Fermi level are averaged over about 0.1 eV.", "The formation energy is relative to ω-Zr (lower in r²SCAN than its usual form), bcc Mo and fcc Ag.", "Our list of phases has no other structure of this formula, so none was compared."], "values": {"formation_energy_eV_per_atom": -0.082, "energy_above_hull_meV_per_atom": 34, "cohesive_energy_eV_per_atom": 5.05, "band_gap_eV": 0.0, "states_at_fermi_level_per_eV_per_atom": 0.83, "unenhanced_sommerfeld_coefficient_mJ_per_K2_per_mol_of_atoms": 1.95, "density_g_per_cm3": 8.24, "volume_Å3_per_atom": 19.45, "magnetic_order": "none", "dimensions_of_bonding": 3, "is_polar": false, "nearest_neighbours_Å": {"Zr–Mo": 2.86, "Zr–Ag": 3.02}, "neighbours": {"Zr": "4 Mo at 2.86 Å, 4 Ag at 3.02 Å and 6 Zr (1 at 3.09, 4 at 3.40 and 1 at 3.64 Å)", "Mo": "8 Zr at 2.86 Å and 2 Ag at 3.37 Å", "Ag": "8 Zr at 3.02 Å, 2 Mo at 3.37 Å and 4 Ag at 3.40 Å"}, "shortest_distances_of_other_pairs_Å": {"Mo–Mo": 3.4}, "lowest_mixture_of_other_formulas": [{"formula": "Zr2Ag", "space_group": "I4/mmm", "share_of_atoms": 0.375, "formation_energy_eV_per_atom": -0.097, "structure_is_from": "the Materials Project"}, {"formula": "ZrMo2", "space_group": "Fd-3m", "share_of_atoms": 0.375, "formation_energy_eV_per_atom": -0.13, "structure_is_from": "the Materials Project"}, {"formula": "ZrAg", "space_group": "P4/nmm", "share_of_atoms": 0.25, "formation_energy_eV_per_atom": -0.123, "structure_is_from": "the Materials Project"}], "energy_above_that_mixture_meV_per_atom": 34}, "structure": {"cell": {"a": 3.399, "c": 6.735}, "sites": [["Zr", "2g", 0, 0, 0.2296], ["Mo", "1c", 0.5, 0.5, 0], ["Ag", "1d", 0.5, 0.5, 0.5]], "relaxed_in": "r²SCAN", "before_relaxation": {"source": "a calculated one from the Alexandria database", "space_group": "P4/mmm", "cell": {"a": 3.409, "c": 6.776}, "sites": [["Zr", "2g", 0, 0, 0.2297], ["Mo", "1c", 0.5, 0.5, 0], ["Ag", "1d", 0.5, 0.5, 0.5]]}}, "notes_on_the_results": {"notes": ["No lower state came from starting with parallel or opposed spins."]}, "run_times": {"relaxation_and_ground_state": ["The learned potential PET-MAD, first guess at the structure, which DFT may not use (4 atoms): 16 s on 4 vCPUs (AMD EPYC).", "r²SCAN single point, 17 runs: from 6 s (4 atoms, 432 k-points, light settings) to 21 s (8 atoms, 256 k-points, spin-polarised, light settings) on 4 vCPUs (AMD EPYC), summing to 3.6 min.", "r²SCAN relaxation (4 atoms, 486 k-points, 5 steps): 15 s on 4 vCPUs (AMD EPYC).", "r²SCAN relaxation (4 atoms, 2,700 k-points, 5 steps): 10 s on 16 vCPUs (AMD EPYC).", "r²SCAN single point with band energies (4 atoms, 512 k-points, bands at 270 k-points): 12 s on 4 vCPUs (AMD EPYC).", "Together these used 20 vCPU-minutes."]}}